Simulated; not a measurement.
{"formula": "GaAlN2", "space_group": "I-42d", "property": "point defect", "of": {"defect": "Mg on Al's site"}, "method": {"name": "r²SCAN supercell at one k-point, searched from several starting structures in PBEsol, corrected for its size, and set against HSE06's band edges", "program": "VASP 6.6.1, with our DFT code for the band edges and the permittivity, and pydefect 0.10.1 for the correction", "known_error": "Twenty-four acceptors' levels were 0.26 eV from measured ones on average, and mostly too deep, and localised holes were up to 0.8 eV too deep; formation energies were 0.5 eV off for Schottky and Frenkel pairs, nearly all in halides, and a like calculation of neutral oxygen vacancies was 0.8 eV off."}, "notes": ["Charges from +1 to −1 were calculated, in a supercell of 80 atoms whose images lie 9.9 Å apart. There, at one mean-value k-point, away from Γ, VASP relaxed seven defect structures with PBEsol, and then, with r²SCAN, the best at each charge that the defect held. A relaxation stops, often at its first step in the second functional, once it is predicted to gain under 4 meV more in the first or 8 meV in the second, and that gain is counted. One that runs out of steps may have up to 50 meV left. The size correction (after Kumagai and Oba) uses a static permittivity of 8.9.", "The remaining notes are on the crystal's structure and ground state.", "The gap in r²SCAN is typically 20 to 30% too narrow, by our tests."], "caution": "Some of these results are doubtful; see the notes after them.", "values": {"host_band_gap_eV": 4.23, "stable_charges": [0, -1], "further_charges_may_be_stable": true, "transition_levels": [{"charges": "0/-1", "above_valence_band_eV": 0.83, "below_conduction_band_eV": 3.4, "kind": "hole localised at the defect"}], "formation_energy_with_fermi_level_at_valence_band_top_eV": {"0": 2.31, "-1": 3.15}, "formation_energy_with_fermi_level_in_mid_gap_eV": 1.03, "growth_for_these_energies": {"favours_the_defect": "most", "chemical_potentials_from_elements_at_0_K_eV": {"Mg": -0.85, "Al": -2.23}, "in_equilibrium_with": ["the phases into which the crystal would decompose, in its place", "N₂ gas at 1000 K and 1 bar", "solid GaN from the Materials Project", "solid Mg₃N₂ from the Materials Project"]}, "unpaired_electrons": {"0": 1, "-1": 0}}, "structure": {"cell": {"a": 4.432, "c": 8.871}, "sites": [["Ga", "4a", 0, 0, 0], ["Al", "4b", 0, 0, 0.5], ["N", "8d", 0.2626, 0.25, 0.125]], "relaxed_in": "r²SCAN", "starting_structure": "a calculated one from the Alexandria database"}, "ground_state": {"method": "r²SCAN", "program": "our DFT code", "energy_above_hull_meV_per_atom": 14, "magnetic_order": "none"}, "notes_on_the_results": {"notes": ["Aligned by the mean electrostatic potential, HSE06's valence-band top lies 0.62 eV below r²SCAN's, and its conduction-band bottom 0.17 eV above r²SCAN's, whose gap is 3.43 eV with the supercell's settings. Unless it is said below, a deep level stays put while those edges move, so its depth changes by that edge's shift.", "At the level (0/−1) the hole is localised on a single N (one with 1 Al, 2 Ga and 1 Mg neighbours). Its energy is taken from the orbital that it empties, in the distorted cell with that orbital filled, since r²SCAN would spread it out, and moves with the valence-band top from r²SCAN to HSE06. In our tests holes that spread this far over their neighbours came out 0.2 to 0.3 eV too deep in a cell of the usual size. It isn't known whether the defect can turn positive, since no starting structure put a second hole into the first one's distortion.", "At a charge of −1, it has 4 N at 2.01 Å, where Al had 4 N at 1.89 Å. At a charge of 0 the defect has the localised hole. 51% of its orbital is on one N, with 7% on another N nearby. The first N's bond to Al, of 1.84 Å, lengthens by 0.05 Å, its 2 bonds to Ga, of 1.91 Å, lengthen by 0.04 Å, and its bond to Mg, of 2.01 Å, lengthens by 0.13 Å.", "These energies put the crystal 14 meV per atom above its competing phases of other formulas, which is within the functional's error, so it is taken as level with them, which narrows the chemical potentials' range or fixes them.", "The following capture's numbers are only for information, and aren't settled, since the carrier is loosely trapped, and in GaN such a one's emission came out 0.8 eV too low. At a charge of 0 the defect can capture an electron from the conduction-band bottom, which frees 3.39 eV. The atoms then move, by 1.1 amu^½ Å in mass-weighted distance, and give 0.52 eV to phonons, so the emission peaks at 2.88 eV. Of that relaxation, 0.18 eV is the correction for the cell's size, mostly for the ions' polarisation beyond it. The motion and its forces are only those within the cell. By the forces that set off that motion, the phonons' mean energy is 68 meV, and so the Huang–Rhys factor is 7.7. That makes the band 0.44 eV wide at half its height in the cold, and 0.47 eV at 300 K. The two states' parabolas cross 4.0 eV up, which is the classical barrier to capture without light. Any error in HSE06's gap passes into these energies.", "With the Fermi level at the valence-band top, the formation energy is 3.74 eV at a charge of +1. By these runs that charge is never stable, and in a larger cell the defect may not keep it.", "N₂ is taken as no richer than at 1000 K and 1 bar, and all else is at 0 K. With the Fermi level less than 1.08 eV below the conduction-band bottom its energy is below zero, so it would form until it had pushed the Fermi level back.", "Only the nearest neighbours are listed, so longer bonds may be left out. HSE06 often makes so wide a gap too narrow, by a few tenths of an eV or, in the widest, by over 2 eV, so levels may lie further from one edge or both than is given, and one just inside the true gap may be missed. The edges' error also passes into the formation energies of charged states, and of those with a shallow or localised carrier.", "The remaining notes are on the crystal's structure and ground state.", "Another structure of this formula, one from the Materials Project in space group P3m1, lies 6 meV per atom below the crystal."]}, "run_times": {"this_property": ["Our DFT code, r²SCAN single point (8 atoms, 5×5×5 k-mesh): 5 s on 4 vCPUs (AMD EPYC).", "Our DFT code, HSE06 single point with band energies (8 atoms, 75 k-points, bands at 1 k-point): 14 s on 16 vCPUs (AMD EPYC).", "Our DFT code, r²SCAN single point with band energies (8 atoms, 245 k-points, bands at 4 k-points): 5 s on 4 vCPUs (AMD EPYC).", "Our DFT code, r²SCAN DFPT Γ-point phonons, permittivity and Born charges with their ground state (8 atoms, 5×5×5 k-mesh, further k-points of its own for the field's response): 22 s on 4 vCPUs (AMD EPYC).", "pydefect, finite-size charge corrections, 9 runs: 2 to 4 s each on 4 vCPUs, summing to 25 s.", "Its runs, timed or not, include those on the perfect crystal, and any on an element, but not those behind its hull of competing phases."]}}